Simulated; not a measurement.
{"formula": "KHf(CO3)(PO4)", "space_group": "P2_1", "property": "refractive index and optical absorption", "method": {"name": "r²SCAN by independent particles, moved to HSE06's gap, without excitons, local fields, phonons or spin–orbit coupling", "program": "dft", "known_error": "In our tests on 54 crystals with direct gaps over 1.2 eV, it missed the refractive index measured below the gap by 3% on average, while Abbe numbers were about a quarter too high, and absorption near the edge was often only half the measured."}, "notes": ["The onsets share the error of HSE06's gap. In our tests on 19 crystals other than halides to which it gave over 6 eV, HSE06 missed the measured gap, mostly an edge of absorption, by 0.65 eV on average, and was usually too narrow.", "Coordinates of k are in the reciprocal axes of the conventional cell.", "The remaining notes are on the crystal's structure and ground state.", "The gap in r²SCAN is typically 20 to 30% too narrow, by our tests."], "caution": "The crystal's structure or ground state is in some doubt; see the notes after the results.", "structure": {"cell": {"a": 5.351, "b": 6.595, "c": 9.588, "beta": 83.1}, "sites": [["K", "2a", 0.4253, 0, 0.1278], ["Hf", "2a", 0.2295, 0.1198, 0.6607], ["C", "2a", 0.024, 0.1308, 0.9167], ["P", "2a", 0.215, 0.6223, 0.566], ["O", "2a", 0.0439, 0.1196, 0.488], ["O", "2a", -0.1047, 0.1424, 0.8083], ["O", "2a", -0.0674, 0.1203, 0.0402], ["O", "2a", 0.2388, 0.8097, 0.6571], ["O", "2a", 0.2471, 0.4347, 0.6554], ["O", "2a", 0.4157, 0.626, 0.438], ["O", "2a", 0.2732, 0.1293, 0.8763]], "relaxed_in": "r²SCAN", "starting_structure": "a calculated one from the Materials Project"}, "values": {"refractive_index_at_long_wavelengths": 1.59, "electronic_permittivity": 2.52, "refractive_index_at_589_nm": 1.6, "refractive_index_at_589_nm_by_polarisation": {"along b": 1.55, "at 14° from a": 1.59, "at 21° from c": 1.66}, "birefringence_at_long_wavelengths": 0.096, "birefringence_at_589_nm": 0.101, "abbe_number": 60, "onset_of_direct_absorption_at_1_per_μm_eV": 6.86, "onset_above_band_gap_eV": 0.01, "onset_of_direct_absorption_at_10_per_μm_eV": 7.5, "direct_absorption_at_589_nm_per_μm": 0, "efficiency_of_an_ideal_solar_cell_0.5_μm_thick_by_direct_absorption_percent": 0.0}, "ground_state": {"method": "r²SCAN", "program": "dft", "energy_above_hull_meV_per_atom": 35, "magnetic_order": "none"}, "notes_on_the_results": {"notes": ["Every transition is moved up by 1.25 eV, which makes the least direct gap 6.85 eV, as in HSE06. That is also its band gap, to within 0.02 eV.", "The transition across r²SCAN's least direct gap, at the zone-boundary point k = (0.5, 0.5, 0.5), is weak: its Kane energy 2|p|²/m is 0.05 eV, as a mean over polarisations. Several states lie at each end, and the Kane energy is summed over those at one end. The first transition at that point whose mean Kane energy is 1 eV or more lies 0.67 eV higher.", "The polarisations' onsets lie close together: their spread, from where one reaches 1 per μm to where all do, is 0.05 eV.", "Up to 14 eV, the mean ε₂, smoothed by 0.1 eV, has peaks of 2.7 at 8.0 eV, 2.6 at 9.6 eV, 2.3 at 10.4 eV and 2.1 at 12.2 eV.", "The remaining notes are on the crystal's structure and ground state.", "The crystal's relaxation moved far from the starting structure."]}, "run_times": {"this_property": ["HSE06 single point with band energies (22 atoms, 16 k-points, bands at 4 k-points): 23 s on 16 vCPUs (Intel Xeon).", "r²SCAN single point with independent-particle optics (22 atoms, 60 k-points, 30-point k-mesh for the optics, 171 bands, k·p interpolation between the k-points): 2.6 min on 4 vCPUs (Intel Xeon).", "r²SCAN single point with independent-particle optics (22 atoms, 60 k-points, 1 k-point for the optics, 58 empty bands): 1.9 min on 4 vCPUs (Intel Xeon).", "Together these used 24 vCPU-minutes."]}}